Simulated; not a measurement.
{"formula": "La3YO6", "space_group": "R-3", "property": "point defect", "of": {"defect": "Y on La's site"}, "method": {"name": "HSE06 supercell at one k-point, with the atoms held where r²SCAN left them after a search in PBEsol, and corrected for its size", "program": "VASP 6.6.1, with our DFT code for the band gap and the permittivities, and pydefect 0.10.1 for the correction", "known_error": "This sort of defect wasn't checked systematically, but donors' levels deeper than 0.1 eV were 0.3 eV from measured ones on average, and anion vacancies' 0.5 eV; it binds localised holes less deeply than our study in r²SCAN, by up to 2 eV in the widest gaps."}, "notes": ["Charges from +4 to −2 were calculated, in a supercell of 60 atoms whose images lie 10.1 Å apart. There, at one mean-value k-point, away from Γ, VASP relaxed 21 defect structures with PBEsol, and then, with r²SCAN, the best at each charge that the defect held. A relaxation stops, often at its first step in the second functional, once it is predicted to gain under 4 meV more in the first or 8 meV in the second, and that gain is counted. One that runs out of steps may have up to 50 meV left. The size correction (after Kumagai and Oba) uses a static permittivity of 14.9 to 16.6 by axis.", "An electron that might trap itself beside it wasn't sought. This Y has no valence electron left to give once the defect's charge is 0, so at +2 the further holes are on the host's atoms. Only the nearest neighbours are listed, so longer bonds may be left out.", "The remaining notes are on the crystal's structure and ground state.", "The gap in r²SCAN is typically 20 to 30% too narrow, by our tests."], "caution": "Some of these results are doubtful; see the notes after them.", "structure": {"cell": {"a": 10.145, "c": 11.787}, "sites": [["La", "18f", 0.0384, 0.2661, 0.2089], ["Y", "3a", 0, 0, 0], ["Y", "3b", 0, 0, 0.5], ["O", "18f", 0.0274, 0.1845, 0.8776], ["O", "18f", 0.0303, 0.2121, 0.4056]], "relaxed_in": "r²SCAN", "starting_structure": "a calculated one from the Alexandria database"}, "values": {"host_band_gap_eV": 5.38, "stable_charges": [2, 0, -1], "transition_levels": [{"charges": "+2/0", "above_valence_band_eV": 0.57, "below_conduction_band_eV": 4.82}, {"charges": "0/-1", "above_valence_band_eV": 5.24, "below_conduction_band_eV": 0.15}]}, "ground_state": {"method": "r²SCAN", "program": "our DFT code", "energy_above_hull_meV_per_atom": 4, "magnetic_order": "none"}, "notes_on_the_results": {"notes": ["VASP then ran HSE06 on four of the defect's structures and on the perfect cell, with the atoms held. Those are the states that were stable in r²SCAN or might become so, and the hybrid hasn't tested any other charge. The valence-band top is the perfect cell's highest level, moved by r²SCAN's step from its k-point to the true top, and the gap of 5.4 eV is HSE06's by our DFT code.", "As the Fermi level rises through the gap, the defect's charge goes from +2 to 0, then −1. (+2/0) lies 0.57 eV above the valence-band top and 4.82 eV below the conduction-band bottom. It takes more than one electron at once (negative U), and there the charge +1 lies 0.20 eV higher. (0/−1) lies 5.24 eV above the valence-band top and 0.15 eV below the conduction-band bottom.", "Counting from the valence-band top, the study from r²SCAN's energies, in the same gap, has (+2/+1) unsettled at 0.14 eV; (+1/0) at 0.65 eV; (0/−1) at 5.13 eV. That study's energy at a charge of +1 isn't plain r²SCAN's, whose self-interaction tends to spread a carrier. The trapped hole's energy is taken from its orbital, as calculated in the same structure without that carrier.", "At a charge of 0, it has 6 O at 2.26 to 2.42 Å, where La had 6 O at 2.37 to 2.52 Å. At a charge of −1, with one unpaired electron and 74% of the atoms' spin on one Y and three La, it has 6 O at 2.27 to 2.37 Å, where La had 6 O at 2.37 to 2.52 Å. At a charge of +2, it has 6 O at 2.24 to 2.34 Å, where La had 6 O at 2.37 to 2.52 Å, and lies 0.4 Å off the site, and 2 O atoms have moved 0.8 Å towards the defect's site, and two O have formed a bond of 1.55 Å.", "At a charge of +2, HSE06 leaves a force of 0.9 eV/Å, net of any in the perfect cell, on an atom, so that state might gain up to some tenths of an eV by relaxing. With self-interaction taken out, the study in r²SCAN traps a hole 0.65 eV from the valence-band top, at a charge of +1. Methods can differ by half an eV or more on such a carrier, even on one structure.", "Much of the conduction-band bottom lies on La, whose 4f levels r²SCAN misplaces, so the defect's levels are less sure than usual.", "In the study in r²SCAN, the last hole at a charge of +2 is bound hardly more deeply, if at all, than one that traps itself in the perfect crystal, which gains 0.47 eV with its self-interaction avoided. So it may belong or pass to the host, and that charge may not be stable. HSE06 often makes so wide a gap too narrow, by a few tenths of an eV or, in the widest, by over 2 eV, so levels may lie further from one edge or both than is given, and one just inside the true gap may be missed.", "The remaining notes are on the crystal's structure and ground state.", "Learned potentials relaxed some other structures of this formula and put them higher, and DFT didn't calculate them, so one may still be lower."]}, "run_times": {"this_property": ["Our DFT code, r²SCAN single point (20 atoms, 32 k-points): 11 s on 4 vCPUs (Intel Xeon 6975P-C).", "Our DFT code, HSE06 single point with band energies (20 atoms, 3×3×3 k-mesh, bands at 1 k-point): 72 s on 16 vCPUs (AMD EPYC).", "Our DFT code, r²SCAN single point with band energies (20 atoms, 54 k-points, bands at 4 k-points): 6 s on 16 vCPUs (AMD EPYC).", "Our DFT code, r²SCAN DFPT Γ-point phonons, permittivity and Born charges with their ground state (20 atoms, 32 k-points, further k-points of its own for the field's response): 32 s on 16 vCPUs (AMD EPYC).", "pydefect, finite-size charge corrections, 32 runs: 2 to 4 s each on 4 vCPUs (AMD EPYC), summing to 75 s.", "Its runs, timed or not, include those on the perfect crystal, and the semilocal search for the defect's structures."]}}